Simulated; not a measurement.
{"what": "The passage of one In atom through graphene with no defect.", "series": ["Metals through graphene with no defect (the metal changes)", "In through graphene with no defect, under biaxial tension (the strain changes)", "In through openings in graphene (the opening changes)", "In through sheets with no defect (the sheet changes)"], "method": "Plane-wave PAW DFT in our DFT code, with a smooth cutoff about 390 eV, Gaussian smearing of 0.05 eV, a dipole correction and a search for lower electronic states at each minimum and top. Structures, and every value that names no other method, are from r²SCAN+rVV10 on a shifted 2×2 k-mesh, at its own lattice constant. The values of HSE06+rVV10, rev-vdW-DF2, RPBE are single points at those structures, and not their own minima or saddles. HSE06's rVV10 has our DFT code's own fitted damping. RPBE has no dispersion. Each value under energies includes the change that r²SCAN+rVV10 gave on a shifted 4×4 k-mesh. The periodic cell is neutral, with one guest, and the sheet free-standing, with no substrate, metal film or field. Energies are static, with no zero-point or thermal terms, and with collinear spin and no spin–orbit coupling.", "search": "The learned potential PET-MAD-S 1.6 proposed the structures: it dropped the atom on up to ten spots of each face (or of one, where they're alike) and put it at 16 random places in the sheet, all within 2.3 Å of the cell's middle, and relaxed 9 ways through, of which 1 had its minima relaxed in DFT. The minima and tops given here were then relaxed in r²SCAN+rVV10, with every atom free and the cell fixed, the tops by a climbing elastic band. The atom was also dropped on any of the usual sites that those lacked in r²SCAN+rVV10 itself. The path is the lowest over all those hops, which may be joined through copies by symmetry. Hops that looked far lower than the highest weren't climbed. No path was tried on which the atom stays behind in place of one of the sheet's, so a lower route may exist.", "lab_check": "The barriers are unchecked, as we found no measured one for a metal's passage through a known opening. Against related measurements, mostly on supported sheets or bulk crystals, r²SCAN+rVV10 missed two of our marks. Taking a top under the free atom's energy plus 0.3 eV as passable, it gave 4 of 5 reported outcomes (3 of them inferred with DFT's help), but not the only one that was blocked, Au at bilayer silica. For K on graphene it gave a binding 46% (0.46 eV) stronger, and a height just over 7% lower, than those on graphite, against marks of 25% and 7%. It met our marks on 6 bond lengths in graphene's holes (1.2% off on average; 4 are EXAFS fits of N-doped carbon powders) and on adatoms' sites and magnetism (5 of 6 right, but not Co's site).", "known_errors": "The search can miss a lower path or minimum. A second one, with other random starts and twice the effort, moved 5 of 58 random cases' barriers by over 0.1 eV: one down by 0.4 eV (53%), and four up by 8 to 14%. Another learned potential led DFT to a barrier over 0.1 eV lower in 2 of 27 (by 4 to 5%), and to such a deeper minimum in 1 of 28 (by 7% of its binding). Cells about twice as large moved 10 barriers by 0.05 eV on average (1.5% of their mean, but 45% of the smallest), and their binding energies by up to 7%, though the cases that depend most on the k-mesh weren't among them. In 4 cases VASP, on the same structures, differed by up to 0.02 eV in the barrier (at most 8%) and up to 0.13 eV in the binding energy (29% of that one).", "definitions": "A minimum counts if the guest has pulled none of the sheet's atoms from its place, or else only where no other was found. A landing is the lowest such one that an atom dropped from that side relaxed into, which can lie within the sheet, or at which the proposed paths stopped at over 0.5 Å from the middle on that side, if the way from there has the same top. A barrier is the path's top over that landing, so it leaves out the energy to get away again afterwards. The binding energy is the free atom's and the empty sheet's, less that of the deepest minimum that counts, which needn't lie on the path. A height is over the sheet's middle plane, as that lies about the atom. The solid metal is tetragonal In.", "doubts": ["Some of these results are doubtful; see the notes after them."], "empty_sheet": {"cell": "C72", "unstrained_lattice_constant_A": 2.455, "faces_are_alike": true, "widest_straight_channel_radius_to_the_nuclei_A": 1.42, "buckling_A": 0.02, "cell_moment_muB": {"r²SCAN+rVV10": 0.0, "HSE06+rVV10": 0.0, "rev-vdW-DF2": 0.0, "RPBE": 0.0}, "work_function_of_the_upper_face_eV": 4.26}, "free_atom_moment_muB": {"r²SCAN+rVV10": 1.0, "HSE06+rVV10": 1.0, "rev-vdW-DF2": 1.0, "RPBE": 1.0}, "energies": {"barrier_from_above_eV": {"r²SCAN+rVV10": 11.9, "HSE06+rVV10": 12.29, "rev-vdW-DF2": 11.85, "RPBE": 11.73}, "binding_energy_eV": {"r²SCAN+rVV10": 0.94, "HSE06+rVV10": 0.94, "rev-vdW-DF2": 0.94, "RPBE": 0.37}, "top_over_the_free_atom_eV": {"r²SCAN+rVV10": 10.96, "HSE06+rVV10": 11.35, "rev-vdW-DF2": 10.91, "RPBE": 11.36}, "deepest_minimum_over_the_solid_metal_eV": {"r²SCAN+rVV10": 1.7}, "top_over_the_solid_metal_eV": {"r²SCAN+rVV10": 13.61}}, "agreement": {"barrier_from_above": "The 4 functionals span 0.56 eV (5% of r²SCAN+rVV10's value), and agree on the sign.", "binding_energy": "The 4 functionals span 0.57 eV (61% of r²SCAN+rVV10's value), and agree on the sign.", "top_over_the_free_atom": "The 4 functionals span 0.45 eV (4% of r²SCAN+rVV10's value), and agree on the sign."}, "rates": {"about": "log₁₀ of the passages a second of an atom at the upper landing, by Arrhenius's law with an assumed, and not calculated, attempt frequency of 10¹³ per second. It leaves out getting away on the far side, and the atom's leaving by easier ways.", "at_100_C": {"r²SCAN+rVV10": -147.7, "HSE06+rVV10": -153.0, "rev-vdW-DF2": -147.0, "RPBE": -145.4, "spread_in_decades": 7.6}, "at_400_C": {"r²SCAN+rVV10": -76.1, "HSE06+rVV10": -79.0, "rev-vdW-DF2": -75.7, "RPBE": -74.8, "spread_in_decades": 4.2}}, "landing_from_above": {"height_A": 2.39, "nearest_neighbours_A": {"C": [2.79, 2.79, 2.79, 2.79, 2.79, 2.79]}, "guest_hirshfeld_moment_muB": 0.0, "guest_bader_charge_e": 0.71, "largest_move_of_a_sheet_atom_A": 0.03, "cell_moment_muB": {"r²SCAN+rVV10": 0.0, "HSE06+rVV10": 0.82, "rev-vdW-DF2": 0.0, "RPBE": 0.0}, "about_the_moments": "On so coarse a k-mesh a hybrid can give a sheet with little or no gap a false moment.", "work_function_of_the_upper_face_eV": 3.06}, "top_of_the_path": {"height_A": -0.07, "nearest_neighbours_A": {"C": [1.98, 1.99, 2.21, 2.26]}, "guest_hirshfeld_moment_muB": 0.02, "guest_bader_charge_e": 1.4, "sheet_bonds_opened": ["C–C from 1.42 to 2.47 Å", "C–C from 1.42 to 4.06 Å", "C–C from 1.42 to 3.31 Å"], "sheet_bonds_made": ["C–C from 2.45 to 1.45 Å"], "largest_move_of_a_sheet_atom_A": 2.96, "cell_moment_muB": {"r²SCAN+rVV10": 1.0, "HSE06+rVV10": 1.0, "rev-vdW-DF2": 1.0, "RPBE": 1.0}, "work_function_of_the_upper_face_eV": 4.57, "energy_of_bending_the_sheet_alone_eV": 14.17}, "path": {"about": "From above to below, in r²SCAN+rVV10, without the finer mesh. Energies count from the landing from above, and the images' include the smearing's entropy.", "steps": [{"minimum_eV": 0.0, "height_A": 2.39, "nearest_neighbours_A": {"C": [2.79, 2.79, 2.79, 2.79, 2.79, 2.79]}}, {"hop": "climbed", "top_eV": 9.03, "images_height_A": [2.39, 2.46, 2.48, 2.43, 2.55, 2.66, 2.76, 2.75, 2.58], "images_eV": [0.0, 0.09, 0.1, 0.04, 0.26, 2.44, 9.05, 8.68, 8.62], "images_cell_moment_muB": [0.0, 0.0, 0.0, 0.0, 0.0, 1.0, 1.0, 1.0, 1.0], "its_dips_relaxed": [{"minimum_eV": 0.0, "height_A": 2.4, "nearest_neighbours_A": {"C": [2.79, 2.79, 2.79, 2.79, 2.79, 2.79]}}]}, {"minimum_eV": 8.6, "height_A": 2.58, "nearest_neighbours_A": {"C": [2.21]}}, {"hop": "climbed", "top_eV": 11.73, "images_height_A": [2.58, 2.12, 1.62, -0.07, -1.94, -2.23, -2.3, -2.44, -2.39], "images_eV": [8.62, 9.47, 9.88, 11.74, 10.01, 9.54, 5.77, 0.13, 0.0], "images_cell_moment_muB": [1.0, 1.0, 1.0, 1.0, 1.0, 1.0, 1.0, 0.0, 0.0]}, {"minimum_eV": 0.0, "height_A": -2.39, "nearest_neighbours_A": {"C": [2.79, 2.79, 2.79, 2.79, 2.79, 2.79]}}]}, "structures": {"about": "Cartesian positions in Å, from r²SCAN+rVV10, of the guest and of 24 of the sheet's atoms about its way.", "cell": [[14.728, 0.0, 0.0], [-7.364, 12.755, 0.0], [0.0, 0.0, 14.0]], "empty": ["C 0.00 1.42 0.00", "C 1.23 0.71 0.01", "C -1.23 3.54 0.00", "C 0.00 2.83 0.00", "C 2.45 -2.83 0.00", "C 1.23 -0.71 0.01", "C 2.45 -1.42 0.01", "C 2.45 1.42 0.01", "C 1.23 3.54 0.00", "C 3.68 -0.71 0.01", "C -3.68 -3.54 0.00", "C -4.91 -1.42 0.00", "C -3.68 0.71 0.00", "C -2.45 -2.83 0.00", "C -1.23 -3.54 0.00", "C -3.68 -0.71 0.00", "C -2.45 -1.42 0.00", "C -2.45 1.42 0.00", "C -1.23 0.71 0.00", "C -2.45 2.83 -0.01", "C 0.00 -2.83 0.01", "C 1.23 -3.54 0.00", "C -1.23 -0.71 0.00", "C 0.00 -1.42 0.01"], "landing_from_above": ["In 0.00 0.00 2.37", "C 0.00 1.43 -0.02", "C 1.24 0.71 -0.02", "C -1.23 3.55 -0.02", "C 0.00 2.84 -0.02", "C 2.46 -2.84 -0.02", "C 1.24 -0.71 -0.02", "C 2.46 -1.42 -0.02", "C 2.46 1.42 -0.01", "C 1.23 3.55 0.00", "C 3.69 -0.71 -0.01", "C -3.68 -3.54 0.01", "C -4.91 -1.42 0.01", "C -3.69 0.71 -0.01", "C -2.46 -2.84 0.00", "C -1.23 -3.55 -0.01", "C -3.69 -0.71 -0.01", "C -2.46 -1.42 -0.01", "C -2.46 1.42 -0.02", "C -1.24 0.71 -0.03", "C -2.46 2.84 -0.02", "C 0.00 -2.84 -0.02", "C 1.23 -3.55 -0.01", "C -1.24 -0.71 -0.02", "C 0.00 -1.43 -0.02"], "top_of_the_path": ["In -1.54 -0.91 0.63", "C 0.00 1.45 -0.09", "C 1.23 0.68 0.07", "C -1.20 3.59 -0.27", "C 0.02 2.87 -0.19", "C 2.53 -2.85 0.06", "C 1.33 -0.76 0.36", "C 2.54 -1.43 0.10", "C 2.45 1.40 -0.09", "C 1.25 3.56 -0.19", "C 3.73 -0.71 -0.12", "C -3.64 -3.60 0.57", "C -4.95 -1.35 0.36", "C -3.74 0.84 0.18", "C -2.41 -3.12 1.16", "C -1.13 -3.68 0.78", "C -3.89 -0.47 0.78", "C -3.28 -0.97 2.00", "C -2.49 1.54 -0.04", "C -1.28 0.88 -0.18", "C -2.46 2.93 -0.22", "C 0.19 -2.96 0.72", "C 1.34 -3.61 0.23", "C -2.68 -2.12 2.17", "C 0.31 -1.58 0.87"]}, "notes_on_the_results": {"doubts": ["The finer k-mesh moved r²SCAN+rVV10's binding energy from 0.74 to 0.94 eV, so it probably depends on the cell's size too."]}, "run_times": ["relaxation with r²SCAN+rVV10 in our DFT code (2 atoms): 4 s on 8 vCPUs (AMD EPYC).", "starting structures, relaxed by the learned potential PET-MAD-S 1.6 (72 atoms): 62 s on 4 vCPUs (AMD EPYC).", "r²SCAN+rVV10 relaxations in our DFT code, with searches for lower electronic states, 8 runs (72 to 73 atoms): 69 to 273 s each on 16 vCPUs (AMD EPYC).", "a search for resting places and paths, by the learned potential PET-MAD-S 1.6 (73 atoms): 1,422 s on 8 vCPUs (AMD EPYC).", "r²SCAN+rVV10 climbing elastic band in our DFT code, with a search for lower electronic states at its top, 2 runs (73 atoms): 1,380 to 1,436 s each on 16 vCPUs (AMD EPYC).", "single points in our DFT code, with searches for lower electronic states, by r²SCAN+rVV10, rev-vdW-DF2, RPBE, 4 runs (1 to 73 atoms): 260 to 340 s each on 16 vCPUs (AMD EPYC).", "HSE06+rVV10 single point in our DFT code, started from r²SCAN+rVV10's, with searches for lower electronic states, 3 runs (1 to 73 atoms): 23 to 43 s each on one H200.", "single points in our DFT code, with searches for lower electronic states, by r²SCAN+rVV10 (72 atoms): 178 s on 16 vCPUs (AMD EPYC).", "HSE06+rVV10 single point in our DFT code, started from r²SCAN+rVV10's, with searches for lower electronic states (72 atoms): 30 s on one H100.", "r²SCAN+rVV10 relaxation of the solid metal in our DFT code (1 atoms): 24 s on 8 vCPUs (AMD EPYC)."]}